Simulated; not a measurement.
{"formula": "Ti4FeNi", "space_group": "F-43m", "property": "relaxed structure and formation energy", "method": {"name": "r²SCAN", "program": "dft", "known_error": "On magnetic metals in our tests, it missed measured formation enthalpies by 0.08 eV per atom and volumes by 2% on average. Its competing phases and elements may have used any of our builds. Put on one zero, their energies agreed within 0.13 meV per atom in nine of ten, but about one magnetic run in fifty ended in another state."}, "notes": ["A learned potential took the relaxation's first steps, and DFT finished it. No distortion of lower symmetry was looked for, except any that an order of spins or orbitals brings, so the crystal may be unstable against one.", "The hull is built from a list of measured and predicted phases of these elements, in the same method. Most of those were relaxed by a learned potential and then loosely by DFT, which in a few left the potential's cell as it was.", "In our tests the cohesive energies of 22 transition metals missed by 0.4 eV per atom on average, and a compound carries its elements' errors in proportion.", "The states at the Fermi level are averaged over about 0.1 eV.", "A label such as Ti1 counts that element's sites, in the structure's order.", "The formation energy is relative to ω-Ti (lower in r²SCAN than its usual form), ferromagnetic bcc Fe and ferromagnetic fcc Ni.", "Our list of phases has no other structure of this formula, so none was compared.", "The relaxed crystal is itself among the listed phases, one from the Materials Project.", "r²SCAN puts the magnetic metals Cr, Fe and Co too low in energy beside many of their compounds, so one that has been made can seem unstable, most of all where that element is among its competing phases. In our tests, the formation energies of CoSb, Co₂P, Zr₂Co, HfCo₂, FeGe, FeSi and Cr₃Si lay about 0.1 to 0.2 eV per atom above measured ones, but those of Pt's alloys with Cr or Fe (CrPt₃, FePt, FePt₃ and Fe₃Pt) lay about as far below.", "r²SCAN can give a metal moments that are too large, or that the real one lacks, and can choose the wrong order."], "values": {"formation_energy_eV_per_atom": -0.208, "energy_above_hull_meV_per_atom": 8, "cohesive_energy_eV_per_atom": 4.88, "band_gap_eV": 0.0, "states_at_fermi_level_per_eV_per_atom": 0.55, "unenhanced_sommerfeld_coefficient_mJ_per_K2_per_mol_of_atoms": 1.29, "density_g_per_cm3": 5.63, "volume_Å3_per_atom": 15.03, "magnetic_order": "ferrimagnetic", "kind_of_order_is_decided_in_this_method": true, "net_moment_μB_per_formula_unit": 0.2, "dimensions_of_bonding": 3, "is_polar": false, "nearest_neighbours_Å": {"Ti–Ni": 2.44, "Ti–Fe": 2.58}, "neighbours": {"Ti1": "3 Ni at 2.44 Å, 3 Fe at 2.58 Å and 6 Ti (3 at 2.88 and 3 at 2.91 Å) [icosahedron]", "Ti2": "2 Ni at 2.47 Å (157° apart), 2 Fe at 2.84 Å and 10 Ti (2 at 2.88, 4 at 2.98 and 4 at 3.12 Å)", "Ti3": "2 Fe at 2.68 Å, 2 Ni at 2.90 Å and 10 Ti (2 at 2.91, 4 at 2.97 and 4 at 2.98 Å)", "Fe": "9 Ti (3 at 2.58, 3 at 2.68 and 3 at 2.84 Å) and 3 Fe at 2.64 Å [icosahedron]", "Ni": "9 Ti (3 at 2.44, 3 at 2.47 and 3 at 2.90 Å)"}, "shortest_distances_of_other_pairs_Å": {"Ni–Ni": 3.14}, "lowest_mixture_of_other_formulas": [{"formula": "Ti2Ni", "space_group": "Fd-3m", "share_of_atoms": 0.5, "formation_energy_eV_per_atom": -0.28, "structure_is_from": "the Materials Project"}, {"formula": "TiFe", "space_group": "Pm-3m", "share_of_atoms": 0.333, "formation_energy_eV_per_atom": -0.228, "structure_is_from": "the Materials Project"}, {"formula": "Ti", "share_of_atoms": 0.167}], "energy_above_that_mixture_meV_per_atom": 8}, "structure": {"cell": {"a": 11.3}, "sites": [["Ti", "16e", 0.1337, 0.1337, 0.1337], ["Ti", "24f", 0.305, 0, 0], ["Ti", "24g", 0.5643, 0.25, 0.25], ["Fe", "16e", 0.9174, 0.9174, 0.9174], ["Ni", "16e", 0.3484, 0.3484, 0.3484]], "relaxed_in": "r²SCAN", "before_relaxation": {"source": "a calculated one from the Materials Project", "space_group": "F-43m", "cell": {"a": 11.265}, "sites": [["Ti", "16e", 0.1252, 0.1252, 0.1252], ["Ti", "24f", 0.3084, 0, 0], ["Ti", "24g", 0.5654, 0.25, 0.25], ["Fe", "16e", 0.9117, 0.9117, 0.9117], ["Ni", "16e", 0.3422, 0.3422, 0.3422]]}}, "run_times": {"relaxation_and_ground_state": ["The learned potential PET-OMat, first guess at the structure, which DFT may not use (24 atoms): 11 s on 4 vCPUs (Intel Xeon).", "r²SCAN single point, 3 runs (24 atoms, spin-polarised): from 48 s (3×3×3 k-mesh) to 2.5 min (5×5×5 k-mesh, light settings) on 4 vCPUs, summing to 5.6 min.", "r²SCAN single point (24 atoms, 128 k-points, spin-polarised, light settings): 65 s on 16 vCPUs (Intel Xeon).", "r²SCAN relaxation (24 atoms, 5×5×5 k-mesh, spin-polarised, 7 steps): 1.7 min on 4 vCPUs (AMD EPYC 9R45).", "r²SCAN relaxation, 2 runs (spin-polarised, 5 steps): 2.3 min (48 atoms, 64 k-points) and 4.7 min (96 atoms, 36 k-points) on 16 vCPUs (AMD EPYC).", "r²SCAN single point, 10 runs: from 23 s (24 atoms, 5×5×5 k-mesh, light settings) to 4.0 min (48 atoms, 64 k-points, spin-polarised, light settings) on 4 vCPUs, summing to 18 min.", "r²SCAN single point, 5 runs (spin-polarised): from 1.9 min (48 atoms, 64 k-points, light settings) to 6.6 min (96 atoms, 108 k-points) on 16 vCPUs, summing to 19 min.", "r²SCAN single point (48 atoms, 216 k-points, spin-polarised): 8 s on one H100 GPU.", "r²SCAN single point with band energies (24 atoms, 432 k-points, bands at 47 k-points, spin-polarised): 2.7 min on 4 vCPUs (AMD EPYC 9R45).", "Together these used 9.2 vCPU-hours and 8 s of an H100."]}}